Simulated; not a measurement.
{"title": "the first reaction of F₂ near the Si–Si back bond of (*Ge)(*Si)SiF₂, on Si(100)-(2×1), with one F on each dimer atom (after 1 F₂)", "sort": "an etchant's first reaction at a bond", "process": "chemical etching, by neutral molecules or atoms in a vacuum, with no ions, light or solvent", "equation": "the surface + F₂(g) → F (on a further Si45 and a further Si53) + F (on the site's own Si49), with the surface's Si45–Si53 parted", "notation": "A star marks an atom that is bound to the rest of the solid, a dot a dangling bond, and (g) one molecule or atom in the gas.", "surface": "Si(100)-(2×1), with one F on each dimer atom. Ge took the place of one of the Si atoms that bind the reacting atom to the solid. The surface had already been through (*Ge)(*Si)(*SiF)SiF + F₂(g) → (*Ge)(*Si)SiF₂ + *SiF₂. Each earlier step gave the lowest such product that a search found, whatever its barrier.", "molecules": ["F₂, fluorine"], "method": {"slab": "The slab was cut from the bulk crystal, with 7 atomic layers and an H-capped back. The lowest 2 layers and their H are held. For this record DFT relaxed all but the 32 held atoms of the slab's 82 (GeSi₅₅H₁₆F₁₀), in a periodic cell of 10.87 by 10.87 Å at 90° (1.18 nm²) that is 25 Å high. The cell's sides and the held atoms' places were set beforehand, with our DFT code, another plane-wave PAW code.", "dft": "Plane-wave PAW DFT in VASP 6.6.1, with a cutoff of 500 eV, a 2×2 mesh of k-points shifted from Γ by 0.5 and 0.5 of a step, Gaussian smearing of 0.01 eV and a dipole correction. Each gas is one molecule in a box, at the same cutoff. The PAW datasets are VASP's F_GW_new, Ge_GW, H_GW and Si, whose projectors are applied in real space on slabs. Structures were converged on r²SCAN+rVV10's own forces, to 0.03 eV/Å unless a doubt says otherwise, by our optimiser, in which a learned potential only chooses the next point. Each energy is then a single point from a fresh start, with its total moment held at a whole number. Where a closed shell on a slab had orbitals that polarise easily, or a narrow gap, a start with opposed moments was tried too, and a triplet if that won, if the gap was narrow or, in r²SCAN+rVV10, if one atom had filled and empty levels close together. A molecule with a small gap was tried at other total moments. Other methods began from r²SCAN+rVV10's moments, and on a slab kept an open shell's total. The lowest state is given, and that search can miss a lower one. The values in HSE06-D3(BJ), rev-vdW-DF2 and RPBE are such single points on r²SCAN+rVV10's structures, and not those methods' own minima or saddles. RPBE has no dispersion term, so can put a state that dispersion binds, as it does a large adsorbed molecule, far too high. Short launches in RPBE start each run, seed its spins, and print the charges of r²SCAN+rVV10's orbitals, which they then hold still. Their energies and forces, of which VASP can warn, aren't used. HSE06's exact exchange is on VASP's coarser grid (PRECFOCK = Fast), which by an estimate puts about 1% of such cases off by 0.02 to 0.05 eV, or over 10% of a small value.", "search": "Paths were searched with the potential PET-MAD (PET-MAD-S 1.6, learned from r²SCAN without spin), with D3(BJ) added. From 3 choices of reacting atoms it relaxed 80 poses with the bonds half made, tried to climb from 16 of them to saddles, and drove the bonds from 10 other starts, and found 10 paths, repeats included. The choices were of these sorts: end on; side on. 2 of the lowest paths were then tried in DFT. The record gives one that runs downhill from the gas if there is one, and otherwise the lowest, preferring those without side reactions. A lower path, or another reaction altogether, may exist. Any barrier between the gas and the path's start wasn't searched for in DFT. Beside those counts, a second search from 40 new starts, with another learned potential, offered DFT no further path. Paths that begin after some other reaction were refused.", "zero_point_terms": "They are harmonic, from the vibrations of 7 atoms at and around the reacting bonds, with all the others held. DFT's are from central differences of 0.03 Å, which soften the turning of an X–H, so that a free H₂'s or HF's reads up to about 200i cm⁻¹. "}, "known_errors": ["Where 17 saddles from the same search were set against experiments, mostly for small molecules on silicon and metals, r²SCAN+rVV10's energy from the gas was off by 0.38 eV on average (70% of their mean size), and too low in 16. Against seven measured activation energies of eliminations from silanes, halodisilanes and germanes in the gas, r²SCAN+rVV10 with zero-point terms was off by 0.18 eV on average (8%), and missed our mark on the changes between like reactions (0.28 eV off, or about 100% of their mean size). On those molecules ωB97M-V (7%) and CCSD(T) (5%) met our marks. The highest step of one atom's removal didn't predict the measured activation energies of eight whole etches of Si and SiO₂, and missed our mark. Three of those, all by halogens or their atoms, had a stage for which no path to a stable product was found, and the other five were off by 0.8 eV on average (about 80%). These checks, and any counts of repeated searches, are from calculations in our DFT code, another code. The quickest 26 of 28 steps that were searched afresh in both codes had the same sort of outcome, though in one a search found only a part of the path. Their r²SCAN+rVV10 barriers and other energies differed by a mean 0.018 eV (under 2%), and by at most 0.05 eV but for two reaction energies (0.13 and 0.28 eV), whose searches probably found different products. The other 2 weren't compared.", "In a random 44 steps with a whole barrier, a harder search from another seed moved that by a mean 0.04 eV (3%), and lowered no highest saddle by over 0.05 eV, but in two it found only a barrier 0.3 or 0.5 eV (5 or 48%) higher. Of eight with a partial or stray path, it lowered one by 1.05 eV (75% of those barriers' mean). Of 11 with no barrier, it gave a saddle in one. ", "Energies are electronic ones, extrapolated to no smearing, with no zero-point, thermal or entropy terms and no spin–orbit coupling. They hold for this slab and coverage, and the slab's size wasn't varied for this case.", "A surface that earlier steps prepared may not be in its lowest form. ", "Only this bond was searched, so the etchant may react more easily at another. "], "doubts": ["Some of these results are doubtful; see the notes after them."], "reacting_bonds": {"mechanism_searched": "A search for the cleavage of just this bond found no path from the whole etchant and surface. So this one asked only for one F–F bond's parting beside it, and the equation tells what followed.", "how_the_search_began": "end on", "bonds_to_break": ["F83–F84"], "pairs_that_the_search_drew_together": ["Si49–F83"]}, "outcome": "No barrier was found along this path. DFT followed it downhill to the reacted state. It starts 0.19 eV below the reactants apart, with the gas's nearest atom 2.4 Å from one of the surface's. That took a rough scan of the bonds' lengths out of a shallow minimum, which rose by no more than 0.01 eV.", "values": [{"quantity": "barrier from the path's start to its end", "definition": "No saddle was found, in r²SCAN+rVV10. The other methods didn't test that.", "eV": {"r²SCAN+rVV10": 0.0}}, {"quantity": "adsorption energy", "definition": "The energy of the path's start less that of the reactants apart. It's negative where the gas binds, before it reacts. Only places near the reacting sites were searched.", "eV": {"r²SCAN+rVV10": -0.19, "HSE06-D3(BJ)": -0.04, "rev-vdW-DF2": -0.12, "RPBE": 0.17}, "agreement": "The slab's 3 methods with dispersion agree on the sign, and span 0.15 eV, or 79% of r²SCAN+rVV10's value. RPBE, without dispersion, has the opposite sign to r²SCAN+rVV10.", "zero_point_term_to_add_eV": {"r²SCAN+rVV10": 0.02}}, {"quantity": "reaction energy", "definition": "The energy of the path's end less that of the reactants apart. It's negative where the step releases energy. The product is the minimum in which this path ends, and may not be the lowest.", "eV": {"r²SCAN+rVV10": -6.11, "HSE06-D3(BJ)": -5.73, "rev-vdW-DF2": -5.81, "RPBE": -5.12}, "agreement": "The slab's 3 methods with dispersion agree on the sign, and span 0.38 eV, or 6% of r²SCAN+rVV10's value. RPBE, without dispersion, has the same sign as r²SCAN+rVV10.", "zero_point_term_to_add_eV": {"r²SCAN+rVV10": 0.05}}], "states": {"about": "All of these are r²SCAN+rVV10's, unless a key names another method. An atom's number is its place in the cell, and a bonded neighbour is any atom within about 1.3 times the sum of the covalent radii, which at a saddle can be a mere contact. Energies count from the surface before the step, with any arriving gas far away. A slab's gap and edges are those of the whole thin slab at its k-points, surface states and underside included, so they aren't the material's own. Those points omit Γ, so they can overstate even the slab's gap, and serve only to compare states. Where a molecule has no bound empty level, its LUMO is a state of its box. The dipole is the whole cell's, and is positive where its positive end is on top. Bader's charges are left out where their basins were doubtful, and on a slab with covalent bonds between like atoms, where their signs can mislead. Hirshfeld's are on another scale, and are usually several times smaller. ", "in_order": [{"state": "the surface before the step", "is": "a minimum", "bonded_neighbours_Å": {"Si49": "F81 1.58, F73 1.60, Si41 2.34, Ge48 2.38"}, "hirshfeld_charges_e": {"Si49": 0.35}, "gap_eV": {"r²SCAN+rVV10": 1.45, "HSE06-D3(BJ)": 1.91}, "band_edges_from_the_vacuum_eV": {"r²SCAN+rVV10": {"highest_filled": -6.73, "lowest_empty": -5.28}, "HSE06-D3(BJ)": {"highest_filled": -7.09, "lowest_empty": -5.18}}, "dipole_e_Å": -1.02}, {"state": "the arriving gas", "is": "a molecule of F₂", "lengths_Å": {"F83–F84": 1.4}, "bonded_neighbours_Å": {"F83": "F84 1.40", "F84": "F83 1.40"}, "hirshfeld_charges_e": {"F83": 0.0, "F84": 0.0}, "homo_lumo_gap_eV": {"r²SCAN+rVV10": 4.66, "HSE06-D3(BJ)": 7.13}}, {"state": "the path's start", "is": "a minimum", "energy_eV": -0.19, "lengths_Å": {"F83–F84": 1.41, "Si49–F83": 3.81}, "bonded_neighbours_Å": {"Si49": "F81 1.58, F73 1.60, Si41 2.33, Ge48 2.39", "F83": "F84 1.41", "F84": "F83 1.41"}, "hirshfeld_charges_e": {"Si49": 0.33, "F83": 0.02, "F84": 0.03}, "gap_eV": {"r²SCAN+rVV10": 0.99, "HSE06-D3(BJ)": 1.91}, "dipole_e_Å": -1.0}, {"state": "the path's end", "is": "a minimum", "energy_eV": -6.11, "lengths_Å": {"F83–F84": 4.78, "Si49–F83": 4.88}, "bonded_neighbours_Å": {"Si49": "F73 1.61, F84 1.62, F81 1.63, Si41 2.48, Ge48 2.55", "F83": "Si53 1.76, Si45 1.85", "F84": "Si49 1.62"}, "hirshfeld_charges_e": {"Si49": 0.38, "F83": -0.07, "F84": -0.2}, "gap_eV": {"r²SCAN+rVV10": 0.99, "HSE06-D3(BJ)": 1.4}, "dipole_e_Å": -1.14, "other_bonds_since_the_reactants": "Si45–F83, Si49–F84 and Si53–F83 formed, and Si45–Si53 parted"}]}, "structures": {"about": "Positions in Å of the reacting groups and the atoms that hold them, with the vacuum along +z. The minima and saddles are r²SCAN+rVV10's. The slab is periodic in its plane, so two bonded atoms may be printed a cell apart.", "the path's start": "Si41 4.16 6.80 13.69; Si45 -1.42 6.85 13.74; Ge48 1.39 4.03 13.80; Si49 2.64 5.65 15.03; Si53 7.64 5.96 14.94; F73 1.56 6.76 15.44; F81 3.26 5.15 16.40; F83 -0.55 5.29 17.08; F84 0.77 5.07 17.51", "the path's end": "Si41 4.03 6.73 13.75; Si45 -1.17 7.02 13.58; Ge48 1.53 4.12 13.90; Si49 2.76 5.61 15.56; Si53 7.11 5.82 15.23; F73 1.77 6.86 15.73; F81 4.10 5.88 16.45; F83 -2.05 6.15 14.95; F84 2.13 4.56 16.62"}, "notes_on_the_results": {"doubts": ["By the path's end, Si45–Si53 parted too. The search didn't ask for that, and the energies include it."]}, "run_times": ["r²SCAN+rVV10 relaxation in VASP, with the learned potential PET-MAD choosing the steps, 2 runs (80 atoms): 574 to 829 s each on 16 vCPUs (AMD EPYC).", "r²SCAN+rVV10 single point in VASP, after a rough start in RPBE, 12 runs (80 to 84 atoms): 264 to 466 s each on 32 vCPUs (AMD EPYC, Intel Xeon).", "search for the lowest product with the learned potential PET-MAD and D3(BJ), 2 runs (82 to 84 atoms): 127 to 231 s each on 16 vCPUs (AMD EPYC, Intel Xeon).", "r²SCAN+rVV10 relaxation of a molecule in VASP, with the learned potential PET-MAD choosing the steps (2 atoms): 123 s on 8 vCPUs (AMD EPYC).", "r²SCAN+rVV10 single point of a molecule in VASP, after a rough start in RPBE (2 atoms): 95 s on 8 vCPUs (AMD EPYC).", "r²SCAN+rVV10 relaxation in VASP, with the learned potential PET-MAD choosing the steps, 8 runs (82 to 84 atoms): 332 to 602 s each on 32 vCPUs (AMD EPYC).", "relaxations with the learned potential PET-MAD and D3(BJ) (82 atoms): 195 s on 8 vCPUs (AMD EPYC).", "search for the step's paths with the learned potential PET-MAD and D3(BJ), 2 runs (84 atoms): 689 to 5,452 s each on 16 vCPUs (AMD EPYC).", "starts for a second search with the learned potential PET-MAD and D3(BJ), 2 runs (84 atoms): 210 to 266 s each on 8 vCPUs (AMD EPYC).", "searches for saddles and their ends with a learned potential, and not DFT, 2 runs (84 atoms): 37 to 209 s each on one shared H100.", "rev-vdW-DF2 single point of a molecule in VASP, after a rough start in RPBE (2 atoms): 82 s on 8 vCPUs (AMD EPYC).", "RPBE single point of a molecule in VASP, after a rough start in RPBE (2 atoms): 48 s on 8 vCPUs (AMD EPYC).", "HSE06-D3(BJ) single point of a molecule in VASP, after a rough start in RPBE (2 atoms): 30 s on 8 vCPUs (AMD EPYC).", "rev-vdW-DF2 single point in VASP, after a rough start in RPBE, 6 runs (82 to 84 atoms): 198 to 324 s each on 16 vCPUs (AMD EPYC, Intel Xeon).", "RPBE single point in VASP, after a rough start in RPBE, 6 runs (82 to 84 atoms): 165 to 249 s each on 16 vCPUs (AMD EPYC, Intel Xeon).", "HSE06-D3(BJ) single point in VASP, after a rough start in RPBE, 6 runs (82 to 84 atoms): 594 to 1,696 s each on 32 vCPUs (AMD EPYC, Intel Xeon).", "r²SCAN+rVV10 force constants by finite differences in VASP, 5 runs (82 to 84 atoms): 2,926 to 8,005 s each on 32 vCPUs (AMD EPYC, Intel Xeon).", "r²SCAN+rVV10 force constants by finite differences in VASP (2 atoms): 323 s on 8 vCPUs (AMD EPYC).", "r²SCAN+rVV10 search for saddles and their ends in VASP, with the learned potential PET-MAD choosing the steps (84 atoms): 13,530 s on 32 vCPUs (AMD EPYC).", "search for open lines to the bond with the learned potential PET-MAD and D3(BJ) (84 atoms): 390 s on 16 vCPUs (Intel Xeon).", "r²SCAN+rVV10 search for a direct attack in VASP, with the learned potential PET-MAD choosing the steps, 2 runs (84 atoms): 7,284 to 7,882 s each on 32 vCPUs (AMD EPYC).", "search for an intact product with the learned potential PET-MAD and D3(BJ) (84 atoms): 351 s on 16 vCPUs (AMD EPYC)."]}